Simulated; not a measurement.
{"formula": "Sc3MgGa2", "space_group": "P-3m1", "property": "orbital make-up of the electronic states", "method": {"name": "r²SCAN, with Löwdin's projections of the states", "program": "our DFT code", "known_error": "In our tests on 61 crystals, our DFT code and VASP agreed within 0.05 eV on a centre and 1 point on a share nine times in ten, but another choice of orbitals often changes a share by 10 to 60% of itself, and typically moves a centre by 0.1 eV, or by 0.3 for an early metal's d and 0.7 for a metal's p."}, "notes": ["Our DFT code projects the states on free atoms' orbitals, made orthogonal by Löwdin's method, and our own script averages over energy, so counts and shares are approximate.", "A shell's centre is the mean energy of the middle 80% of its filled states, over all its element's atoms, and its marks are the means around their 10% and 90% points. Its count includes its share of the bonds, so a formally empty shell has one too.", "Energies are from the Fermi level, and states are counted down to −17 eV. A shell may have gaps between its marks, so its centre is a mean and needn't be a level. Weight in a distant band can pull a mark far out, and the centre too.", "Densities of states are of both spins, and are converged to about 5%, except beside narrow peaks and in dips. Those at the Fermi level are averaged over about 0.1 eV, so beside a steep edge they take in its tail.", "The rest of the states lies in shells that aren't named, such as most elements' outer s, or in no orbital, as between the atoms. Most metals' empty p shells aren't projected on, so their neighbours' counts and shares take in part of that weight.", "The d shell of Sc is wide enough to take in part of the neighbours' states, so its weight in the filled states and at the Fermi level can be too high."], "structure": {"cell": {"a": 4.804, "c": 11.826}, "sites": [["Sc", "2c", 0, 0, 0.2393], ["Sc", "2d", "1/3", "2/3", 0.073], ["Sc", "2d", "1/3", "2/3", 0.5803], ["Mg", "2d", "1/3", "2/3", 0.3285], ["Ga", "1a", 0, 0, 0], ["Ga", "1b", 0, 0, 0.5], ["Ga", "2d", "1/3", "2/3", 0.8199]], "relaxed_in": "r²SCAN", "starting_structure": "a calculated one from the Alexandria database"}, "values": {"filled_shells": {"Sc 3d": {"electrons_per_atom": 2.0, "centre_eV": -1.55, "lower_mark_eV": -4.7, "upper_mark_eV": -0.2}, "Ga 4s": {"electrons_per_atom": 1.3, "centre_eV": -6.61, "lower_mark_eV": -7.9, "upper_mark_eV": -4.0}, "Ga 4p": {"electrons_per_atom": 2.8, "centre_eV": -2.32, "lower_mark_eV": -4.8, "upper_mark_eV": -0.9}}, "states_at_the_fermi_level_per_eV_per_atom": 0.57, "mean_states_per_eV_per_atom_in_ranges_from_the_fermi_level": {"−1.5 to 0 eV": 0.57, "−0.3 to 0 eV": 0.62, "0 to 0.3 eV": 0.55, "0 to 1.5 eV": 0.94}, "shares_at_the_fermi_level_percent": {"Sc 3d": 79, "Ga 4p": 9, "Ga 4s": 1, "the rest": 11}, "states_at_the_fermi_level_per_eV_per_atom_of_its_element": {"Sc 3d": 0.9, "Ga 4s": 0.018, "Ga 4p": 0.16}}, "ground_state": {"method": "r²SCAN", "program": "our DFT code", "energy_above_hull_meV_per_atom": 64, "magnetic_order": "none"}, "notes_on_the_results": {"notes": ["Within 1.5 eV of the Fermi level the density of states, per eV and atom and averaged over about 0.1 eV, is highest (1.47) at +1.40 eV. Within 1.5 eV of the Fermi level it is lowest (0.42) at −0.70 eV."]}, "run_times": {"this_property": ["Our DFT code, r²SCAN single point with density of states (12 atoms, 243 k-points, 1,536-point k-mesh for the density of states): 25 s on 16 vCPUs (AMD EPYC)."]}}